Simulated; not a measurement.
{"formula": "NdMoBO6", "space_group": "P2_1/c", "property": "Bader charges", "method": {"name": "r²SCAN, with Bader's analysis of the density", "program": "our DFT code", "known_error": "In our tests on ten compounds of lanthanides with 4f in the core, our DFT code's charge on the lanthanide was 0.03 to 0.08 e higher than VASP's, and no other element's differed by more."}, "notes": ["Sites are numbered by element in the order of the structure's list, and are given only where an element's atoms differ by 0.05 e or more.", "A Bader charge is not an oxidation state: in a salt it's usually smaller, and in an alloy it also counts how the atoms share the space.", "Our own script averages the atoms' charges, and gives any maximum of the density on a bond between two like atoms of a non-metal or metalloid to those atoms.", "The remaining notes are on the crystal's structure and ground state.", "Nd is calculated as trivalent, with its 4f electrons held in the core, so their moment and levels are left out. Its PAW file is pslibrary's, regenerated with an added f projector that was set by agreement with VASP.", "The gap in r²SCAN is usually too narrow, but the 4f levels that are left out, above all Pr's and Tb's, can really lie inside a wide gap, and make the real one narrower still."], "structure": {"cell": {"a": 10.204, "b": 4.137, "c": 11.905, "beta": 116.6}, "sites": [["Nd", "4e", 0.1958, 0.2073, 0.0292], ["Mo", "4e", 0.3541, 0.6981, 0.8167], ["B", "4e", 0.0024, 0.6654, 0.8088], ["O", "4e", 0.0016, 0.7274, 0.4137], ["O", "4e", 0.0321, 0.1609, 0.3012], ["O", "4e", 0.2627, 0.7162, 0.4108], ["O", "4e", 0.2572, 0.7128, 0.1488], ["O", "4e", 0.3369, 0.2231, 0.2999], ["O", "4e", 0.4572, 0.2263, 0.1076]], "relaxed_in": "r²SCAN", "starting_structure": "a measured one from the Crystallography Open Database"}, "values": {"mean_charges_e": {"Nd": 2.35, "Mo": 2.77, "B": 2.44, "O": -1.26}, "charges_of_unlike_sites_e": {"O1": -1.57, "O2": -1.65, "O3": -1.1, "O4": -1.16, "O5": -1.04, "O6": -1.04}, "mean_basin_volumes_Å3": {"Nd": 16.0, "Mo": 10.1, "B": 1.4, "O": 14.1}}, "ground_state": {"method": "r²SCAN", "program": "our DFT code", "energy_above_hull_meV_per_atom": 14, "magnetic_order_without_4f_moments": "none"}, "run_times": {"this_property": ["Our DFT code, r²SCAN single point with Bader charges (36 atoms, 100 k-points): 36 s on 16 vCPUs (AMD EPYC)."]}}